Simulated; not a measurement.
{"formula": "CsKNpCl6", "space_group": "P-31c", "property": "band gap", "method": {"name": "HSE06, without phonons or spin–orbit coupling", "program": "dft", "known_error": "We have no test on such magnets, and in our tests on four magnetic dioxides of actinides HSE06 missed the measured gap by 0.3 eV on average."}, "notes": ["The least direct gap is taken within one spin.", "HSE06's band edges were sought on its k-mesh, at points where the ground state's bands lie at or near their edges, and where its own levels pointed to a narrower gap. So a place that symmetry doesn't fix is usually taken from those bands, and is only rough.", "Spin–orbit coupling, which is left out, splits a partly filled f shell, and may change this gap markedly.", "Coordinates of k are in the reciprocal axes of the conventional cell.", "The remaining notes are on the crystal's structure and ground state.", "A partly filled 5f shell has several states in r²SCAN, and a calculation can end in one that is up to 0.1 eV per atom above the lowest, with another gap and another ranking of the magnetic orders.", "The ground state's moments on neptunium are the spins alone, without the orbital moments that spin–orbit coupling brings. The real moments on neptunium, and their order, may be quite different, or they may vanish.", "r²SCAN puts the filled 5f levels of neptunium too high and the empty ones too low, so the real gap may be much wider than r²SCAN's, as it was by 1.5 to 2 eV in our tests of three dioxides.", "r²SCAN+rVV10 can choose the wrong magnetic order, or give one to a crystal that really has none."], "caution": "Some of these results are doubtful; see the notes after them.", "values": {"band_gap_eV": 3.57, "gap_type": "indirect, but nearly direct", "valence_top_at": "Γ", "conduction_bottom_at": "near k = (0.33, 0.33, 0.11)", "least_direct_gap_eV": 3.59, "least_direct_gap_at": "Γ", "band_gap_with_spin_orbit_eV": null}, "structure": {"cell": {"a": 8.159, "c": 10.589}, "sites": [["Cs", "2c", "1/3", "2/3", 0.25], ["K", "2b", 0, 0, 0], ["Np", "2d", "2/3", "1/3", 0.25], ["Cl", "12i", 0.0808, 0.3937, 0.6101]], "relaxed_in": "r²SCAN+rVV10", "starting_structure": "a calculated one from the Alexandria database"}, "ground_state": {"method": "r²SCAN+rVV10", "program": "dft", "energy_above_hull_meV_per_atom": 57, "band_gap_eV": 1.83, "band_gap_with_spin_orbit_eV": 1.59, "magnetic_order": "ferromagnetic", "kind_of_order_is_decided_in_this_method": false}, "notes_on_the_results": {"notes": ["Both edges belong to the majority spin.", "HSE06's state is the lower of two that were found with the d or f orbitals filled differently, by 123 meV per atom.", "HSE06 with spin–orbit coupling isn't set up here for magnets. The change that the coupling makes in r²SCAN+rVV10 would leave a gap of 3.33 eV, but what it does to this partly filled shell there needn't hold in HSE06.", "The remaining notes are on the crystal's structure and ground state.", "The magnetic order is undecided, since the lowest states are too close to rank with confidence. The spins lie 7.1 Å or more apart and hardly couple, so they would be paramagnetic at all but the lowest temperatures.", "The gap depends on the order: in r²SCAN+rVV10 and on the same k-points, another state, with opposed spins and no net moment, has a gap that is 0.08 eV wider."]}, "run_times": {"this_property": ["HSE06 single point with band energies (18 atoms, 18 k-points, bands at 4 k-points, spin-polarised): 5.8 min on 16 vCPUs (Intel Xeon).", "HSE06 single point with band energies (18 atoms, 18 k-points, bands at 4 k-points, spin-polarised): 3.5 min on 32 vCPUs (Intel Xeon).", "PBEsol+U single point, 7 runs (18 atoms, 2×2×2 k-mesh, spin-polarised): 22 s to 5.4 min each on 4 vCPUs (Intel Xeon), summing to 20 min.", "PBEsol+U search for the lowest filling of the orbitals (18 atoms, 2×2×2 k-mesh, spin-polarised, light settings): 12 min on 4 vCPUs (Intel Xeon).", "Together these used 5.5 vCPU-hours."]}}